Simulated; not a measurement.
{"formula": "MoSe2", "space_group": "P6_3/mmc", "property": "a dopant's or impurity's charge states, levels and formation energy", "of": {"defect": "Re on Mo's site"}, "series": ["Guests on Mo's site in MoSe2 (P6_3/mmc)", "Re on Mo's site in different crystals"], "results": {"r²SCAN+rVV10": {"method": {"name": "r²SCAN+rVV10 supercell at one k-point, searched from several starting structures in PBEsol, corrected for its size, and set against HSE06's band edges, with the energies of the states that are stable or nearly so from a larger supercell of 114 atoms at four k-points", "program": "VASP 6.6.1 for the supercells and the alignment of the band edges, and our DFT code for the host's permittivities, gap in HSE06 and competing phases, with our own scripts for the search, the relaxations and the size correction", "known_error": "As it's run here, against 33 measured levels of 4d and 5d metals on a site (21 in Si or Ge), this method was 0.18 eV off on average, or 14% of the gap (35% at worst), and mostly too high, where guessing mid-gap is 26% off. Any that it didn't find in the gap (5) count as at its edge. That passed our mark. The tests of the method as it's run here weren't blind: the calculation, and our rules for which values count, were refined after results on those cases had been seen, though nothing was fitted to them. Formation energies were checked only for 8 interstitial 3d metals in Si, and were 0.43 eV (16%) from measured ones on average, and mostly too low.", "formation_energies": "They are VASP's, all shifted by under 0.01 eV, which is our DFT code's difference from it on single points at a charge of +1, each with its own elements. That is because VASP's PAW files here are lighter."}, "values": {"host_band_gap_in_HSE06_eV": 1.39, "stable_charges": [1, 0, -1], "transition_levels": [{"charges": "+1/0", "above_valence_band_eV": 1.09, "below_conduction_band_eV": 0.3}, {"charges": "0/-1", "above_valence_band_eV": 1.35, "below_conduction_band_eV": 0.04}], "formation_energy_with_fermi_level_at_valence_band_top_eV": {"+1": 0.76, "0": 1.85, "-1": 3.21}, "formation_energy_with_fermi_level_in_mid_gap_eV": 1.46, "growth_for_these_energies": {"chemical_potentials_from_elements_at_0_K_eV": {"Re": 0.0, "Mo": 0.0}}, "unpaired_electrons": {"+1": 0, "0": 1, "-1": 0}, "capture_of_a_carrier": {"check_of_the_relaxation_energy": {"method": "r²SCAN+rVV10 in VASP, on its own structures, corrected for each cell's size", "in_the_first_supercell_at_one_k_point_eV": 0.19, "in_114_atoms_with_four_k_points_eV": 0.21}, "charge_before": 0, "captures": "hole", "zero_phonon_line_eV": 1.09, "relaxation_energy_eV": 0.19, "mean_phonon_energy_meV": 19, "huang_rhys_factor": 9.8, "classical_barrier_to_nonradiative_capture_eV": 1.1, "emission_peak_if_radiative_eV": 0.9, "emission_width_at_300_K_eV": 0.24}}, "bader_charges": {"method": "Bader's partition of r²SCAN+rVV10's density in our DFT code, on VASP's structures and spins, in units of e. They are usually much smaller than formal charges.", "by_the_cell's_charge": {"+1": {"guest": 0.71, "atom_that_it_replaces": 1.07, "nearest_neighbours": [{"element": "Se", "count": 6, "mean_charge": -0.44, "in_the_perfect_crystal": -0.53}]}, "0": {"guest": 0.71, "atom_that_it_replaces": 1.07, "nearest_neighbours": [{"element": "Se", "count": 6, "mean_charge": -0.48, "in_the_perfect_crystal": -0.53}]}, "−1": {"guest": 0.66, "atom_that_it_replaces": 1.07, "nearest_neighbours": [{"element": "Se", "count": 6, "mean_charge": -0.5, "in_the_perfect_crystal": -0.53}]}}}, "second_code": {"method": "Our DFT code repeated the stable states in r²SCAN+rVV10 as single points on VASP's structures and spins, with its own PAW files and its own energies of the elements. It then searched each for a lower electronic state, with the spin free and the atoms held. The structures, the band edges, any change in a larger supercell and any hydrogen-like estimate are taken from the first calculation, so those aren't checked.", "levels_above_valence_band": {"(+1/0)": {"VASP_eV": 1.09, "dft_eV": 1.1, "difference_as_percent_of_the_gap": 0.6}, "(0/−1)": {"VASP_eV": 1.35, "dft_eV": 1.36, "difference_as_percent_of_the_gap": 0.9}}, "formation_energy_from_the_elements_in_mid_gap": {"VASP_eV": 1.46, "dft_eV": 1.46, "difference_as_percent": -0.3}, "search_by_charge": {"+1": "It found no state more than 0.05 eV lower.", "0": "It found no state more than 0.05 eV lower.", "−1": "It found no state more than 0.05 eV lower."}}, "g0w0": {"method": "Our DFT code ran G₀W₀ from r²SCAN, without spin–orbit coupling, on the host's own cell, with a k-mesh of 5×5×2, and on the defect's closed shells, with the supercell's 54 sites and one k-point. A closed shell's quasiparticle gives the level with the atoms held, and our own code corrects that for the cell's size, taking its charge as a point. It also adds the change that treating the layers as dielectric slabs makes to r²SCAN+rVV10's level in that cell. VASP's energy of the relaxation that follows is added where an electron leaves, and subtracted where one arrives. A level that takes several electrons at once is the mean of its steps. These levels weren't converged in the cell's size or checked against measurements, and a d or f level can depend strongly on the functional from which G₀W₀ starts.", "host's_gap_eV": 1.3, "levels": {"(+1/0)": {"r²SCAN+rVV10's_level_as_percent_of_HSE06's_gap": 78, "G₀W₀'s_level_above_its_valence_band_eV": 1.0, "as_percent_of_its_gap": 77, "steps": [{"from_charge": 1, "to_charge": 0, "G₀W₀'s_level_with_the_atoms_held_eV": 1.1, "r²SCAN+rVV10's_relaxation_energy_eV": 0.11, "change_in_a_larger_supercell_eV": 0.01}]}, "(0/−1)": {"r²SCAN+rVV10's_level_as_percent_of_HSE06's_gap": 97, "doubt": "Our DFT code warned of this quasiparticle, or it mixes several of r²SCAN's orbitals.", "G₀W₀'s_level_above_its_valence_band_eV": 1.36, "as_percent_of_its_gap": 104, "steps": [{"from_charge": -1, "to_charge": 0, "G₀W₀'s_level_with_the_atoms_held_eV": 1.28, "r²SCAN+rVV10's_relaxation_energy_eV": 0.12, "change_in_a_larger_supercell_eV": -0.04}]}}}}, "HSE06": {"method": {"name": "HSE06 supercell at one k-point, with the atoms relaxed from where r²SCAN+rVV10 left them after a search in PBEsol, and also from where the other hybrid did, and corrected for its size, with r²SCAN+rVV10's changes of energy in a larger supercell of 114 atoms at four k-points", "program": "Our DFT code, after the semilocal runs in VASP 6.6.1, with our own scripts for the search, the relaxations and the size correction", "known_error": "As it's run here, against 33 measured levels of 4d and 5d metals on a site (21 in Si or Ge), this method was 0.12 eV off on average, or 10% of the gap (32% at worst), and mostly too high, where guessing mid-gap is 26% off. Any that it didn't find in the gap (6) count as at its edge. That passed our mark. The tests of the method as it's run here weren't blind: the calculation, and our rules for which values count, were refined after results on those cases had been seen, though nothing was fitted to them."}, "values": {"host_band_gap_eV": 1.41, "stable_charges": [1, 0, -1], "transition_levels": [{"charges": "+1/0", "above_valence_band_eV": 1.0, "below_conduction_band_eV": 0.41}, {"charges": "0/-1", "above_valence_band_eV": 1.27, "below_conduction_band_eV": 0.14}], "capture_of_a_carrier": {"check_of_the_relaxation_energy": {"method": "r²SCAN+rVV10 in VASP, on its own structures, corrected for each cell's size", "in_the_first_supercell_at_one_k_point_eV": 0.19, "in_114_atoms_with_four_k_points_eV": 0.21}, "charge_before": 0, "captures": "hole", "zero_phonon_line_eV": 1.0, "relaxation_energy_eV": 0.23, "mean_phonon_energy_meV": 20, "huang_rhys_factor": 11.5, "classical_barrier_to_nonradiative_capture_eV": 0.64, "emission_peak_if_radiative_eV": 0.77, "emission_width_at_300_K_eV": 0.26}}}, "DD-RSH-CAM": {"method": {"name": "DD-RSH-CAM supercell at one k-point, with the atoms relaxed from where r²SCAN+rVV10 left them after a search in PBEsol, and also from where the other hybrid did, and corrected for its size, with r²SCAN+rVV10's changes of energy in a larger supercell of 114 atoms at four k-points", "program": "Our DFT code, after the semilocal runs in VASP 6.6.1, with our own scripts for the search, the relaxations and the size correction", "known_error": "As it's run here, against 31 measured levels of 4d and 5d metals on a site (21 in Si or Ge), this method was 0.17 eV off on average, or 13% of the gap (32% at worst), and mostly too high, where guessing mid-gap is 25% off. Any that it didn't find in the gap (6) count as at its edge. That passed our mark. It gave no value for 2 more. The tests of the method as it's run here weren't blind: the calculation, and our rules for which values count, were refined after results on those cases had been seen, though nothing was fitted to them."}, "values": {"host_band_gap_eV": 1.38, "stable_charges": [1, 0, -1], "transition_levels": [{"charges": "+1/0", "above_valence_band_eV": 0.97, "below_conduction_band_eV": 0.41}, {"charges": "0/-1", "above_valence_band_eV": 1.24, "below_conduction_band_eV": 0.14}], "capture_of_a_carrier": {"check_of_the_relaxation_energy": {"method": "r²SCAN+rVV10 in VASP, on its own structures, corrected for each cell's size", "in_the_first_supercell_at_one_k_point_eV": 0.19, "in_114_atoms_with_four_k_points_eV": 0.21}, "charge_before": 0, "captures": "hole", "zero_phonon_line_eV": 0.97, "relaxation_energy_eV": 0.22, "mean_phonon_energy_meV": 20, "huang_rhys_factor": 11.1, "classical_barrier_to_nonradiative_capture_eV": 0.64, "emission_peak_if_radiative_eV": 0.75, "emission_width_at_300_K_eV": 0.26}}}}, "agreement": "The functionals r²SCAN+rVV10, HSE06 and DD-RSH-CAM agree that this defect can turn positive (a donor level) or negative (an acceptor level), and that it is stable at a charge of +1, 0 and −1. A level counts here however deep it is, and needn't dope the crystal. Of the levels that can be compared, (+1/0) differs most: r²SCAN+rVV10, HSE06 and DD-RSH-CAM put it 78%, 71% and 70% of the way up their gaps, and differ by 8% of the gap. These results aren't independent: the hybrids start from r²SCAN+rVV10's structures and spins, or from each other's, and try no other charge, and r²SCAN+rVV10 takes HSE06's band edges.", "formation_energy_from_the_elements_in_mid_gap": {"about": "The guest comes from its element at 0 K, and any atom that it replaces returns to its own, so no compound limits their chemical potentials. The Fermi level is in the middle of HSE06's gap, and each method has its own lowest charge there. The elements have r²SCAN's structures and magnetic orders in each method, but for weak moments and moves worth under 0.05 eV, and any change that r²SCAN found in a larger supercell is added in each. Unless it's noted otherwise, the r²SCAN and rev-vdW-DF2 values are VASP's, shifted by our DFT code's difference from it on single points in r²SCAN. The HSE06 value comes from the same code and supercells as its levels, with no dispersion forces. The rev-vdW-DF2 value comes from single points in VASP on r²SCAN's structures and spins, at each charge within 0.5 eV of the lowest in r²SCAN. HSE06's and rev-vdW-DF2's formation energies haven't been checked against measurements. HSE06's value rests on elemental Mo and Re, and a hybrid is poorly suited to a metal with partly filled d bands.", "r²SCAN+rVV10": {"program": "VASP, shifted towards our DFT code", "charge": 1, "energy_eV": 1.46}, "HSE06": {"program": "our DFT code", "charge": 1, "energy_eV": 1.43, "by_charge_with_fermi_level_at_valence_band_top_eV": {"+1": 0.72, "0": 1.73, "−1": 3.0}}, "rev-vdW-DF2": {"program": "VASP, shifted towards our DFT code", "charge": 1, "energy_eV": 1.42}, "agreement": {"on_the_sign": "they agree", "spread_eV": 0.04, "spread_as_percent_of_the_mean_size": 3}}, "explaining_quantities": {"about": "These are for the first supercell, and the charges that came out stable, except those whose energy is only an estimate. Each functional relaxes from the last one's structure, and stops once it's predicted to gain under 8 meV more (16 in r²SCAN, after its first step), so distances may be a few hundredths of an Å off its own minimum, or still the last one's. One k-point can split bonds that should be equal, by as much as 6% for a soft centre in a narrow gap, and so a splitting of that size doesn't show a real distortion. A guest's move off its site may be false too. Orbitals are Kohn–Sham ones at the supercell's one k-point, which misses the band edges, and count from that functional's own valence-band top with no correction for the cell's charge, so they aren't transition levels. The nearest atoms needn't all be bonded.", "host_band_edges_on_r²SCAN+rVV10's_structure_with_the_mean_potentials_aligned": {"r²SCAN+rVV10": {"valence_band_top_eV": 0.0, "conduction_band_bottom_eV": 0.98}, "HSE06": {"valence_band_top_eV": -0.24, "conduction_band_bottom_eV": 1.15}}, "host_static_permittivity_in_r²SCAN_principal_values": [6.8, 16.4, 16.4], "r²SCAN+rVV10": {"moments_and_shares": "within VASP's atomic spheres", "nearest_atoms_of_the_replaced_atom_Å": {"Se": [2.52, 2.52, 2.53, 2.53, 2.53, 2.53]}, "by_charge": {"+1": {"no_atom_moved_in_this_functional": true, "nearest_atoms_Å": {"Se": [2.51, 2.51, 2.51, 2.51, 2.52, 2.52]}, "guest_off_its_site_Å": 0.0, "largest_move_of_a_host_atom_Å": 0.02, "the_cell's_moment_μB": 0, "highest_filled_orbital": {"eV": -0.29, "percent_on_the_guest": 1}, "lowest_empty_orbital": {"eV": 0.85, "percent_on_the_guest": 30}}, "0": {"no_atom_moved_in_this_functional": true, "nearest_atoms_Å": {"Se": [2.49, 2.49, 2.52, 2.52, 2.53, 2.53]}, "guest_off_its_site_Å": 0.14, "largest_move_of_a_host_atom_Å": 0.07, "the_cell's_moment_μB": 1, "moment_on_the_guest_μB": 0.51, "highest_filled_orbital": {"eV": 0.74, "percent_on_the_guest": 31}, "lowest_empty_orbital": {"eV": 1.18, "percent_on_the_guest": 17}}, "-1": {"no_atom_moved_in_this_functional": true, "nearest_atoms_Å": {"Se": [2.46, 2.46, 2.53, 2.54, 2.54, 2.55], "Mo": [3.06]}, "guest_off_its_site_Å": 0.26, "largest_move_of_a_host_atom_Å": 0.13, "the_cell's_moment_μB": 0, "highest_filled_orbital": {"eV": 0.96, "percent_on_the_guest": 30}, "lowest_empty_orbital": {"eV": 1.3, "percent_on_the_guest": 2}}}}, "HSE06": {"moments_and_shares": "Hirshfeld's and Voronoi's, in our DFT code", "nearest_atoms_of_the_replaced_atom_Å": {"Se": [2.51, 2.51, 2.51, 2.51, 2.52, 2.52]}, "by_charge": {"+1": {"no_atom_moved_in_this_functional": true, "nearest_atoms_Å": {"Se": [2.49, 2.49, 2.5, 2.5, 2.5, 2.5]}, "guest_off_its_site_Å": 0.0, "largest_move_of_a_host_atom_Å": 0.02, "the_cell's_moment_μB": 0, "highest_filled_orbital": {"eV": -0.31, "percent_on_the_guest": 1}, "lowest_empty_orbital": {"eV": 1.23, "percent_on_the_guest": 24}}, "0": {"nearest_atoms_Å": {"Se": [2.47, 2.47, 2.51, 2.51, 2.52, 2.52]}, "guest_off_its_site_Å": 0.15, "largest_move_of_a_host_atom_Å": 0.08, "the_cell's_moment_μB": 1, "moment_on_the_guest_μB": 0.53, "highest_filled_orbital": {"eV": 0.57, "percent_on_the_guest": 26}, "lowest_empty_orbital": {"eV": 1.63, "percent_on_the_guest": 14}}, "-1": {"no_atom_moved_in_this_functional": true, "nearest_atoms_Å": {"Se": [2.44, 2.44, 2.52, 2.52, 2.53, 2.53]}, "guest_off_its_site_Å": 0.28, "largest_move_of_a_host_atom_Å": 0.13, "the_cell's_moment_μB": 0, "highest_filled_orbital": {"eV": 0.9, "percent_on_the_guest": 28}, "lowest_empty_orbital": {"eV": 1.7, "percent_on_the_guest": 0}}}}, "DD-RSH-CAM": {"moments_and_shares": "Hirshfeld's and Voronoi's, in our DFT code", "nearest_atoms_of_the_replaced_atom_Å": {"Se": [2.51, 2.51, 2.52, 2.52, 2.52, 2.52]}, "by_charge": {"+1": {"no_atom_moved_in_this_functional": true, "nearest_atoms_Å": {"Se": [2.49, 2.49, 2.5, 2.5, 2.5, 2.5]}, "guest_off_its_site_Å": 0.0, "largest_move_of_a_host_atom_Å": 0.02, "the_cell's_moment_μB": 0, "highest_filled_orbital": {"eV": -0.29, "percent_on_the_guest": 1}, "lowest_empty_orbital": {"eV": 1.22, "percent_on_the_guest": 24}}, "0": {"nearest_atoms_Å": {"Se": [2.47, 2.47, 2.51, 2.51, 2.52, 2.52]}, "guest_off_its_site_Å": 0.15, "largest_move_of_a_host_atom_Å": 0.08, "the_cell's_moment_μB": 1, "moment_on_the_guest_μB": 0.57, "highest_filled_orbital": {"eV": 0.52, "percent_on_the_guest": 25}, "lowest_empty_orbital": {"eV": 1.61, "percent_on_the_guest": 13}}, "-1": {"nearest_atoms_Å": {"Se": [2.44, 2.44, 2.52, 2.52, 2.54, 2.54]}, "guest_off_its_site_Å": 0.28, "largest_move_of_a_host_atom_Å": 0.13, "the_cell's_moment_μB": 0, "highest_filled_orbital": {"eV": 0.85, "percent_on_the_guest": 28}, "lowest_empty_orbital": {"eV": 1.69, "percent_on_the_guest": 0}}}}}, "structure": {"host": {"relaxed_in": "r²SCAN+rVV10", "relaxed_by": "our DFT code", "cell": {"a": 3.305, "c": 13.093}, "sites": [["Mo", "2c", "1/3", "2/3", 0.25], ["Se", "4f", "1/3", "2/3", 0.6234]], "starting_structure": "a calculated one from the Materials Project"}, "defect_in_r²SCAN+rVV10": {"supercell_vectors_Å": [[9.916, 0.0, 0.0], [4.958, 8.588, 0.0], [0.0, 0.0, 13.093]], "the_16_nearest_atoms_from_the_guest_by_charge_Å": {"+1": [["Se", -1.63, -0.94, 1.65], ["Se", -1.63, -0.94, -1.65], ["Se", 1.64, -0.95, -1.65], ["Se", 0.0, 1.9, 1.65], ["Se", 1.65, -0.95, 1.65], ["Se", 0.0, 1.9, -1.65], ["Mo", 3.3, 0.0, 0.0], ["Mo", 1.66, 2.85, 0.0], ["Mo", -3.3, 0.0, 0.0], ["Mo", -1.66, 2.86, 0.0], ["Mo", -1.65, -2.86, 0.0], ["Mo", 1.64, -2.87, 0.0], ["Se", 0.0, -3.82, -1.67], ["Se", -3.31, 1.91, 1.66], ["Se", -3.3, 1.91, -1.67], ["Se", 0.0, -3.82, 1.66]], "0": [["Se", 0.02, 1.82, 1.69], ["Se", 0.02, 1.82, -1.69], ["Se", -1.59, -1.09, 1.62], ["Se", -1.6, -1.09, -1.62], ["Se", 1.61, -1.09, 1.62], ["Se", 1.61, -1.09, -1.62], ["Mo", -1.62, 2.73, 0.0], ["Mo", 1.65, 2.74, 0.0], ["Mo", -3.29, -0.13, 0.0], ["Mo", 3.3, -0.13, 0.0], ["Mo", -1.65, -3.06, 0.0], ["Mo", 1.66, -3.07, 0.0], ["Se", -3.28, 1.77, 1.66], ["Se", -3.29, 1.77, -1.66], ["Se", 3.31, 1.77, 1.66], ["Se", 3.31, 1.77, -1.66]], "-1": [["Se", 0.03, 1.75, 1.74], ["Se", 0.03, 1.74, -1.74], ["Se", -1.55, -1.22, 1.58], ["Se", -1.55, -1.22, -1.59], ["Se", 1.58, -1.22, 1.58], ["Se", 1.58, -1.22, -1.59], ["Mo", -1.57, 2.63, 0.0], ["Mo", 1.63, 2.63, 0.0], ["Mo", -3.27, -0.26, 0.0], ["Mo", 3.3, -0.26, 0.0], ["Mo", -1.64, -3.23, 0.0], ["Mo", 1.67, -3.24, 0.0], ["Se", -3.26, 1.65, 1.65], ["Se", -3.26, 1.65, -1.65], ["Se", 3.31, 1.65, 1.65], ["Se", 3.31, 1.65, -1.65]]}}}, "notes": {"on all the methods": ["Charges from +3 to −1 were calculated, in a supercell of 54 atoms whose images lie 9.9 Å apart. There, at one mean-value k-point, away from Γ, VASP relaxed 42 defect structures with PBEsol, and then, with r²SCAN+rVV10, the best at each charge that the defect held. A relaxation stops, often at its first step in the second functional, once it is predicted to gain under 4 meV more in the first or 8 meV in the second (16 after its first step), and that gain is counted. One that runs out of steps may have up to 50 meV left. The size correction (after Kumagai and Oba) uses a static permittivity of 6.8 to 16.4 by axis. That correction takes the crystal as uniform, and served for the search's comparisons of sites, structures and spins in PBEsol and r²SCAN+rVV10, and for relaxation energies. For the formation energies and levels it was then replaced, in each functional and supercell, by a like correction for a Gaussian charge in a stack of dielectric slabs, one for each layer, with 0.6 Å of vacuum between them and the same overall permittivities. That includes a dipole across the nearest gap between layers, whose size was matched to the far atoms' potentials. None of the tests against measurements used the slabs. Of the structures in PBEsol, 20 began from random distortions, at charges of +1, 0 and −1. Where PBEsol left other forms near the best there, the lowest few were relaxed in r²SCAN+rVV10 too. Last, two in PBEsol began from the best structure of a nearby charge. That stage found no clearly lower state that is counted.", "Only the nearest neighbours are listed, so longer bonds may be left out.", "Every value leaves out spin–orbit coupling, which in r²SCAN+rVV10 hardly changes the host's gap. It is strong in the 5d shell of Re, so any level or spin that involves that shell is less sure.", "The host was relaxed with its symmetry kept. On a coarser k-mesh that both codes took, VASP's gap with the supercell's PAW files differs from our DFT code's in HSE06 by −0.001 eV (−0.1%), and in DD-RSH-CAM by +0.014 eV (+1.0%).", "DD-RSH-CAM's share of exact exchange comes from the electronic permittivity in r²SCAN, and wasn't made self-consistent. Fitted to the screening in the random-phase approximation on r²SCAN's bands, its inverse range is 1.35 Å⁻¹.", "The search can still miss a lower structure. In 91 settled defects of a random sample, twelve further random starting structures at each charge that they held lowered the least energy at some Fermi level by over 0.1 eV in 11, in r²SCAN's first supercell. The median of those falls was 0.4 eV (17% of the gap), and the largest 1.9 eV. Counting unstable charges too, 27 of 424 states fell by over 0.1 eV. This record's values include no such further random structures.", "To scale any error here, 0.1 eV is 7.2% of this crystal's gap in HSE06. The tests and other runs of ours that the methods' notes cite mostly used earlier builds of the programs."], "on r²SCAN+rVV10": ["Aligned by the mean electrostatic potential, HSE06's valence-band top lies 0.24 eV below r²SCAN+rVV10's, and its conduction-band bottom 0.18 eV above r²SCAN+rVV10's, whose gap is 0.98 eV with the supercell's settings. Unless it is said below, a deep level stays put while those edges move, so its depth changes by that edge's shift.", "With r²SCAN+rVV10, VASP also relaxed the states that are stable or nearly so in a larger supercell, of 114 atoms whose images lie 14.4 Å apart, and corrected them likewise. That changed their energies by +0.02 eV at +1, +0.03 eV at 0, +0.06 eV at 0 with the electron trapped and −0.01 eV at −1. In that cell they and the perfect crystal were last relaxed with four k-points in place of one, which by itself changed their energies by up to 0.01 eV, except that a state with a trapped or a widely spread carrier kept one, and takes that change from a state without it. The results include those changes, while the structures and the relaxation that follows a capture are the first cell's. Any other charge takes the change of the nearest one that was repeated without a trapped carrier. Counting from the valence-band top, the first cell alone gave (+1/0) at 1.08 eV; (0/−1) at 1.39 eV.", "At a charge of +1, it has 6 Se at 2.51 Å, where Mo had 6 Se at 2.53 Å. At a charge of 0, with one unpaired electron and 42% of the atoms' spin on one Re, it has 6 Se at 2.49 to 2.53 Å, where Mo had 6 Se at 2.53 Å. At a charge of −1, it has 6 Se at 2.46 to 2.55 Å, where Mo had 6 Se at 2.53 Å, and lies 0.3 Å off the site.", "At a charge of 0 the defect can capture a hole from the valence-band top, which frees 1.09 eV. The atoms then move, by 2.5 amu^½ Å in mass-weighted distance, and give 0.19 eV to phonons, so the emission peaks at 0.90 eV. By the forces that set off that motion, the phonons' mean energy is 19 meV, and so the Huang–Rhys factor is 9.8. That makes the band 0.14 eV wide at half its height in the cold, and 0.24 eV at 300 K. The two states' parabolas cross 1.1 eV up, which is the classical barrier to capture without light. Any error in HSE06's gap passes into these energies. Stiff modes rule the phonons' mean energy, so the Huang–Rhys factor is a lower bound. This isn't the light of a transition within Re's own d or f shells, which wasn't calculated. In our tests of an earlier version of this method in GaN, emission peaks were 0.15 to 0.9 eV too low, or 4 to 26% of its gap.", "Each layer's mean position in its plane was held, since in a supercell one defect can make whole layers slide, as it couldn't in a large crystal. Where Re has a partly filled d or f shell, its levels are less sure, since r²SCAN misplaces such a shell.", "The level (0/−1) lies inside r²SCAN's own conduction band, and would leave the gap if it moved with that edge to HSE06's. The level (0/−1) lies so near the conduction-band bottom that the charge −1 may not be stable.", "The formation energies count from the elements at 0 K, and not from a real growth, since a compound that limits that is held out so that predictions can be checked on it. So they don't tell how readily the defect forms, and may be below zero."], "on HSE06": ["Our DFT code then relaxed the perfect cell and six of the defect's structures in HSE06, on the same lattice but without dispersion forces. The perfect cell's atoms moved by up to 0.02 Å, which gained 0.16 eV, and the defect's structures were given the same moves beforehand. The valence-band top and the gap of 1.41 eV are HSE06's by our DFT code for the crystal's own cell, whose atoms were relaxed likewise, but on a k-mesh and with its symmetry kept. That widened the gap by 0.02 eV.", "At each structure's end our DFT code searched for a lower electronic state, with the net spin free. The atoms were held in that search, so it can miss a state that is lower only once they have moved. For the states that count it found none more than 0.03 eV lower.", "At a charge of −1 the defect was also relaxed from the structure and spin that it has in DD-RSH-CAM, which gave the state that counts, whose gain on relaxing is from there.", "With r²SCAN+rVV10, VASP also relaxed the states that are stable or nearly so in a larger supercell, of 114 atoms whose images lie 14.4 Å apart, and corrected them likewise. That changed their energies by +0.02 eV at +1, +0.03 eV at 0 and −0.01 eV at −1. In that cell they and the perfect crystal were last relaxed with four k-points in place of one, which by itself changed their energies by up to 0.01 eV, except that a state with a trapped or a widely spread carrier kept one, and takes that change from a state without it. HSE06 wasn't run in that cell, and its energies at those charges are given the same changes. Any other charge takes the change of the nearest one that was repeated without a trapped carrier. Where its own electron is spread and not trapped, that state takes the change of the one without it.", "As the Fermi level rises through the gap, the defect's charge goes from +1 to 0, then −1. (+1/0) lies 1.00 eV above the valence-band top and 0.41 eV below the conduction-band bottom. (0/−1) lies 1.27 eV above the valence-band top and 0.14 eV below the conduction-band bottom.", "Counting from the valence-band top, the study from r²SCAN+rVV10's energies, in HSE06's gap of 1.39 eV on r²SCAN's structure, has (+1/0) at 1.09 eV; (0/−1) at 1.35 eV.", "At a charge of +1, it has 6 Se at 2.50 Å, where Mo had 6 Se at 2.51 Å. At a charge of 0, with one unpaired electron and 57% of the atoms' spin on one Re and one Mo, it has 6 Se at 2.47 to 2.52 Å, where Mo had 6 Se at 2.51 Å. At a charge of −1, it has 6 Se at 2.44 to 2.53 Å, where Mo had 6 Se at 2.51 Å, and lies 0.3 Å off the site.", "The defect's own relaxation in HSE06 gained 0.00 eV at +1, 0.01 eV at 0 and 0.00 eV at −1.", "At a charge of 0 the defect can capture a hole from the valence-band top, which frees 1.00 eV. The atoms then move, by 2.7 amu^½ Å in mass-weighted distance, and give 0.23 eV to phonons, so the emission peaks at 0.77 eV. By the forces that set off that motion, the phonons' mean energy is 20 meV, and so the Huang–Rhys factor is 12. That makes the band 0.16 eV wide at half its height in the cold, and 0.26 eV at 300 K. The two states' parabolas cross 0.64 eV up, which is the classical barrier to capture without light. Any error in HSE06's gap passes into these energies. Stiff modes rule the phonons' mean energy, so the Huang–Rhys factor is a lower bound. This isn't the light of a transition within Re's own d or f shells, which wasn't calculated. This hybrid's light, as it's calculated here, wasn't checked against measurement.", "Each layer's mean position in its plane was held, since in a supercell one defect can make whole layers slide, as it couldn't in a large crystal. Where Re has a partly filled d or f shell, its levels are less sure, since its starting structures and spins come from semilocal functionals, and a hybrid too can misplace such a shell."], "on DD-RSH-CAM": ["Our DFT code then relaxed the perfect cell and six of the defect's structures in DD-RSH-CAM, on the same lattice but without dispersion forces. The perfect cell's atoms moved by up to 0.02 Å, which gained 0.14 eV, and the defect's structures were given the same moves beforehand. The valence-band top and the gap of 1.38 eV are DD-RSH-CAM's by our DFT code for the crystal's own cell, whose atoms were relaxed likewise, but on a k-mesh and with its symmetry kept. That widened the gap by 0.02 eV. DD-RSH-CAM's share of exact exchange falls from 100% at short range to 8% at long range, which is the inverse of the crystal's electronic permittivity, and is half way between at 0.4 Å. Where a band edge is made of d levels whose shell isn't full, DD-RSH-CAM's gap can be far too wide: by 1 to 3 eV in the monoxides from MnO to NiO (Liu et al., 2020, J. Phys.: Condens. Matter 32, 015502). In our tests it is 0.7 eV too wide in TiO₂, whose shell is empty, and in LiCoO₂, whose cobalt has no moment, it is 6.5 eV where HSE06 gives 4.2.", "At each structure's end our DFT code searched for a lower electronic state, with the net spin free. The atoms were held in that search, so it can miss a state that is lower only once they have moved. At a charge of −1 the state that counts is that search's, with opposed moments and no net spin, and lies 0.06 eV below the state with no net spin from which the search began, which is part of its gain on relaxing.", "At a charge of −1 the defect was also relaxed from the structure and spin that it has in HSE06, which gave no clearly lower state that it holds tightly.", "With r²SCAN+rVV10, VASP also relaxed the states that are stable or nearly so in a larger supercell, of 114 atoms whose images lie 14.4 Å apart, and corrected them likewise. That changed their energies by +0.02 eV at +1, +0.03 eV at 0 and −0.01 eV at −1. In that cell they and the perfect crystal were last relaxed with four k-points in place of one, which by itself changed their energies by up to 0.01 eV, except that a state with a trapped or a widely spread carrier kept one, and takes that change from a state without it. DD-RSH-CAM wasn't run in that cell, and its energies at those charges are given the same changes. Any other charge takes the change of the nearest one that was repeated without a trapped carrier. Where its own electron is spread and not trapped, that state takes the change of the one without it.", "As the Fermi level rises through the gap, the defect's charge goes from +1 to 0, then −1. (+1/0) lies 0.97 eV above the valence-band top and 0.41 eV below the conduction-band bottom. (0/−1) lies 1.24 eV above the valence-band top and 0.14 eV below the conduction-band bottom.", "Counting from the valence-band top, the study from r²SCAN+rVV10's energies, in HSE06's gap of 1.4 eV, has (+1/0) at 1.09 eV; (0/−1) at 1.35 eV. That puts (+1/0) 0.30 eV and (0/−1) 0.04 eV below HSE06's conduction-band bottom.", "At a charge of +1, it has 6 Se at 2.50 Å, where Mo had 6 Se at 2.51 Å. At a charge of 0, with one unpaired electron and 63% of the atoms' spin on one Re and one Mo, it has 6 Se at 2.47 to 2.52 Å, where Mo had 6 Se at 2.51 Å. At a charge of −1, it has 6 Se at 2.44 to 2.54 Å, where Mo had 6 Se at 2.51 Å, and lies 0.3 Å off the site.", "The defect's own relaxation in DD-RSH-CAM gained 0.00 eV at +1, 0.01 eV at 0 and 0.08 eV at −1.", "At a charge of 0 the defect can capture a hole from the valence-band top, which frees 0.97 eV. The atoms then move, by 2.7 amu^½ Å in mass-weighted distance, and give 0.22 eV to phonons, so the emission peaks at 0.75 eV. By the forces that set off that motion, the phonons' mean energy is 20 meV, and so the Huang–Rhys factor is 11. That makes the band 0.16 eV wide at half its height in the cold, and 0.26 eV at 300 K. The two states' parabolas cross 0.64 eV up, which is the classical barrier to capture without light. Any error in DD-RSH-CAM's gap passes into these energies. Stiff modes rule the phonons' mean energy, so the Huang–Rhys factor is a lower bound. This isn't the light of a transition within Re's own d or f shells, which wasn't calculated. This hybrid's light, as it's calculated here, wasn't checked against measurement.", "Each layer's mean position in its plane was held, since in a supercell one defect can make whole layers slide, as it couldn't in a large crystal. Where Re has a partly filled d or f shell, its levels are less sure, since its starting structures and spins come from semilocal functionals, and a hybrid too can misplace such a shell."]}, "run_times": ["HSE06 single point, with a search for lower states, in our DFT code (54 atoms): 570 s on 8 vCPUs (AMD EPYC).", "HSE06 relaxation, with a search for lower states, in our DFT code, 6 runs (54 atoms): 230 to 1,740 s each on 8 vCPUs (AMD EPYC, Intel Xeon).", "HSE06 band edges of the host in our DFT code, 2 runs (6 atoms): 6 to 7 s each on 16 vCPUs (AMD EPYC, Intel Xeon).", "HSE06 relaxation of the host's own cell in our DFT code (6 atoms): 10 s on 8 vCPUs (AMD EPYC).", "HSE06 relaxation, with a search for lower states, in our DFT code (54 atoms): 26 s on one H100.", "DD-RSH-CAM single point, with a search for lower states, in our DFT code (54 atoms): 1,022 s on 8 vCPUs (Intel Xeon).", "DD-RSH-CAM relaxation, with a search for lower states, in our DFT code, 6 runs (54 atoms): 297 to 3,555 s each on 8 vCPUs (AMD EPYC, Intel Xeon).", "DD-RSH-CAM band edges of the host in our DFT code, 2 runs (6 atoms): 10 to 11 s each on 16 vCPUs (Intel Xeon).", "DD-RSH-CAM relaxation of the host's own cell in our DFT code (6 atoms): 13 s on 8 vCPUs (AMD EPYC).", "DD-RSH-CAM relaxation, with a search for lower states, in our DFT code (54 atoms): 40 s on one H100.", "HSE06 single point, with a search for lower states, in our DFT code (54 atoms): 18 s on one H100.", "DD-RSH-CAM single point, with a search for lower states, in our DFT code (54 atoms): 15 s on one H100.", "HSE06 single point of a reference in our DFT code, 2 runs (1 to 2 atoms): 11 to 20 s each on 8 vCPUs (AMD EPYC).", "r²SCAN+rVV10 single point, with a search for lower states, in our DFT code, 4 runs (54 atoms): 124 to 204 s each on 8 vCPUs (AMD EPYC, Intel Xeon).", "r²SCAN+rVV10 single point of a reference in our DFT code, 2 runs (1 to 2 atoms): 4 to 6 s each on 8 vCPUs (AMD EPYC).", "G₀W₀ of the host in our DFT code (6 atoms): 16 s on 16 vCPUs (AMD EPYC).", "G₀W₀ of a doped supercell in our DFT code, 2 runs (54 atoms): 79 to 89 s each on 16 vCPUs (Intel Xeon)."]}